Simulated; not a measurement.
{"title": "Selective deposition: Ru(tmm)(CO)₃ [tricarbonyl(trimethylenemethane)ruthenium] on a layer of the inhibitor iPrOH [isopropanol] on bare Ru(0001)", "layer": {"each_molecule_binds_by": "iPrOH → C₃H₇O* + ½ H₂", "molecules_in_the_full_cell": 6, "molecules_per_nm2": 3.8, "note": "The layer is taken as given here, whether or not it would form and last at a process's temperature."}, "notation": "A star marks what is bound to the surface, and an inhibitor's group is written as its formula in square brackets.", "series": [{"series": "Selective deposition: Ru(tmm)(CO)₃ [tricarbonyl(trimethylenemethane)ruthenium] on a layer of iPrOH [isopropanol] on each surface", "what_changes": "the surface"}, {"series": "Selective deposition: each precursor on a layer of iPrOH [isopropanol] on bare Ru(0001)", "what_changes": "the precursor"}, {"series": "Selective deposition: Ru(tmm)(CO)₃ [tricarbonyl(trimethylenemethane)ruthenium] on a layer of each inhibitor on bare Ru(0001)", "what_changes": "the inhibitor"}], "method": {"slab": "The slab was cut from the bulk crystal, with 4 atomic layers. The lowest 2 are held at the bulk's places. Its pattern was then repeated in a wider cell. Learned potentials proposed the layer's packing. For this record DFT relaxed all but the 50 held atoms of the slab's 166 (Ru₁₀₀C₁₈H₄₂O₆), in a periodic cell of 13.49 by 13.49 Å at 120° (1.57 nm²) that is 30 Å high. Those atoms and that height are the full layer's.", "dft": "Plane-wave PAW DFT, with a cutoff of 540 eV (around which the plane waves fade out), a 2×2 mesh of k-points shifted from Γ by 0.5 and 0.5 of a step, Gaussian smearing of 0.2 eV and a dipole correction. Each gas is one molecule in a box, at the same cutoff. Structures were converged on r²SCAN+rVV10's own forces, to 0.05 eV/Å, or at worst 0.1, unless a doubt says otherwise, by our optimiser, in which a learned potential only chooses the next point. Each energy is then a single point with a search for lower electronic states, magnetic ones included. The values in optB88-vdW and rev-vdW-DF2 are such single points on r²SCAN+rVV10's structures, and not those methods' own minima or saddles.", "search": "The structures were proposed by the potential PET-MAD (PET-MAD-S 1.6, learned from r²SCAN without spin), with D3(BJ) added. For binding, the whole precursor was dropped on the layer from up to 30 starts, and the lowest were briefly annealed with the layer. A reaction's own start counts as bound too, unless the potential's way in to it has a hump that would hinder it. A lower start behind such a hump is noted, or listed as a reaction if it binds by over 1.8 eV. Each search's energies count from the lowest, in DFT, of a few forms of the layer alone, among them any lower one that it had itself made. These reactions were searched, unless a note says otherwise: up to three sorts with the face itself, at the roomiest places that the layer leaves, and the likeliest of a few sorts of attack on the inhibitor. For each, the precursor was lowered into the layer from up to 30 starts, held with its bonds half made, and annealed. The lowest structures were climbed to saddles, or scanned along those bonds. Where the top was low, the precursor was also drawn back out by stages, to look for a higher point on its way in. DFT then converged the best path's top and its products, but didn't follow the path between them. A saddle has a negative curvature in DFT along the reacting bonds, and may have soft unstable motions besides. Where none was reached, the top is a structure that springs held, without the springs' energy, which can lie above or below the true saddle. Where the way in has a top too, the values are for the one whose free energy at 500 K is estimated to be higher, and each rate takes whichever is higher by its own method and temperature. A second learned potential also annealed some of the best structures, and its structure is used where DFT found that clearly lower. A lower pose or path, or another reaction altogether, may exist.", "states": "All of these are r²SCAN+rVV10's, unless a key names another method. An atom's number is its place in the cell, and a bonded neighbour is any atom within about 1.3 times the sum of the covalent radii, which at a saddle can be a mere contact. Energies count from the surface before the step, with any arriving gas far away. The dipole is the whole cell's, and is positive where its positive end is on top. The room above a site is the mean distance to the inhibitors' nearest heavy atom from points 1.5, 3 and 4.5 Å above it, each counted up to 6 Å. Positions are those of the precursor and the atoms that hold it, with the vacuum along +z.", "rates": "Rates are by transition-state theory, from each named method's energies on r²SCAN+rVV10's structures, with a value for each temperature. The spread is the range of the methods' logarithms. rev-vdW-DF2 and optB88-vdW are close kin, so their agreement shows little. Gases are ideal, with their translation, rigid rotation, symmetry number and spin. Estimated vibrations come from a rule of ours, which turns a gas's rigid motions into soft vibrations and is fitted to calculated ones, so their prefactors are only typical ones. On 919 calculated states, most of them outside that fit, it misses the free energy's thermal part by 12% on average (about 13-fold in a rate at 280 °C), and by far more with bulky ligands, so it's shifted to match a like calculated state where there is one. For a bulky precursor that is bonded or reacting on an insulator's layer, that shift instead comes from fits of ours to how tightly its structure is held, made on about 4,000 calculated states. With each face left out in turn, they miss those states' thermal part by 5% on average (about threefold in a rate at 250 °C). They're less sure in the most crowded states, and at a top that is no saddle. On a conductor's layer the same fits are used, and are less sure, since they were made on insulators. They're corrected there by half of their mean miss on the clean face, for that precursor or else for others. Every site is taken to cover 0.2 nm², to match the calculated one, to ignore its neighbours and to trap each molecule that strikes it while it's empty. Desorption follows from that by detailed balance. “At once” marks a constant over kT/h, about 10¹³ s⁻¹, where this theory fails and no spread is given. A reaction's rate is how fast an unreacted site is converted for good, if that were its only reaction. A product can fall back until its by-product leaves, or until a further step uses it up, which is assumed to take a second. Only the time that a site spends unreacted is counted, so a rate can exceed that step's. An H atom that splits off an arriving molecule on a metal is assumed not to return. The rate includes the wait for a molecule, so it can't exceed the collisions, and methods that all reach that limit may still differ on the barrier. Tunnelling, other conformers and a weakly bound molecule's free gliding are left out, so the spread isn't the whole error. These are single steps on an ideal face, and not rates of growth."}, "known_errors": ["This method's transition states missed our check against measurements: r²SCAN+rVV10 put 18 of 19, mostly of small molecules on silicon and metals, lower against the gas than experiments do, and was off by 0.38 eV on average (76% of their mean size, or 3.7 decades in a rate at 250 °C), and rev-vdW-DF2 by 0.30 eV (59%). A second check judged r²SCAN+rVV10's mean errors by pass marks that we fixed beforehand. Its measurements are mostly of small molecules, and its desorptions mostly of weakly bound ones, near 200 K. The 55 free-energy barriers to desorption from metals were 22% off, mostly too high, which passes, but is no better than guessing one value for all (rev-vdW-DF2 was 30% off, mostly too low, and misses). Without Au and Ag r²SCAN+rVV10's error is 32%, which would miss. The 31 on bare oxides and graphite were 18% off, which passes (rev-vdW-DF2 was 29% off, and misses). The 20 prefactors of desorption were 1.5 decades off, mostly too high, which only just passes, but is no better than guessing one value for all. The 16 free-energy barriers to a first reaction on metals were 26% off, mostly too low, which misses (rev-vdW-DF2 was 26% off, mostly too low, and misses). The 14 free-energy barriers to a layer's decomposition on metals were 51% off, mostly too high, which misses, and is no better than guessing one value for all (rev-vdW-DF2 was 50% off, and misses). The worst was four times too high, in a perfect layer that left its fragments no free site, and 3 more layers gave no value. The 10 chances that a precursor reacts at a collision were 4.2 decades off, too high in 8, which misses, and is no better than guessing one value for all (rev-vdW-DF2 was 4.0 decades off, too high in 8, and misses). About half of those references are our estimates from the dose that saturates a face, whereas the calculation is for its best site. The 12 chances that H₂ or CH₄ reacts at a collision with a metal were 1.6 decades off, too high in 12, which passes (rev-vdW-DF2 was 1.0 decades off, too high in 10, and passes). The 43 full layers' densities were 27% off, which misses. On metals the outcome was right for 42 of 43 molecules that react on heating, and 18 of 27 that leave whole, which misses. Another 5 of its slowest cases hadn't ended. No rate was checked for a precursor of Mo, Ru or Hf, on a native oxide, or for any precursor on a layer.", "The layer is one packing in a small periodic cell, on an ideal slab, and a missing molecule repeats in every cell. A real layer has a range of gaps, and boundaries and dirt, and can spread aside to make room. A co-reactant can also change it, as by hydrolysing a silane's remaining ligands. So these numbers don't say whether a real film grows. No barrier in a layer has been checked against a measurement.", "Forty cases on layers were searched again, from another seed and with twice the effort. In r²SCAN+rVV10, 76 bound states moved by 0.06 eV on average (5% of the binding), and three were lower by 0.2 to 0.9 eV. 126 reactions' tops moved by 0.15 eV (13% of their mean distance from the gas's level): 12 were lower by 0.2 to 1.3 eV, and 14 higher by 0.2 to 1.0. So the fastest rate at 250 °C moved over a hundredfold on 17 of 75 faces. Both searches share their potentials and their rules for sites, and can miss the same path.", "Outside the rates, energies are electronic ones, extrapolated to no smearing, with no zero-point, thermal or entropy terms and no spin–orbit coupling. They hold for this slab and coverage, and the slab's size wasn't varied for this case.", "These are calculated steps on ideal slabs, and no forecast of whether or where a film grows, even where the methods agree. A rule that we built on such steps called 22 of 50 published cases of selective deposition rightly (44%), where always saying “no selectivity” gets 25."], "on_the_full_layer": {"the_layer_alone": {"room_above_the_roomiest_site_Å": 2.8, "work_function_eV": 3.11, "dipole_e_Å": 1.77}, "binding": {"value": {"quantity": "adsorption energy of the whole precursor, which is negative where it binds", "eV": {"r²SCAN+rVV10": -0.49, "optB88-vdW": -0.59, "rev-vdW-DF2": -0.36}, "agreement": "The slab's 3 methods with dispersion agree on the sign, and span 0.23 eV, or 47% of r²SCAN+rVV10's value."}, "held_by": "no bond or hydrogen bond, going by distances", "shortest_distances_Å": {"its O to an inhibitor's H": 2.6}, "height_of_its_Ru_above_the_undisturbed_layer's_highest_heavy_atom_Å": 2.8, "bader_charge_of_the_bound_molecule_e": -0.03}, "reactions": [{"sort": "scission of its Ru–CO bond", "equation": "Ru(tmm)(CO)₃ → Ru(tmm)(CO)₂* + CO*"}, {"sort": "scission of one of its C–H bonds", "equation": "Ru(tmm)(CO)₃ → C₇H₅O₃Ru* + H*, by C–H scission", "outcome": "DFT converged a saddle, which in the learned potential leads from the whole precursor to the products. On the way in between the inhibitors, the potential found no hump that lay above both its own top of the reaction and a level 1.1 eV under the gas.", "values": [{"quantity": "energy of the saddle, from the layer and the gas apart", "eV": {"r²SCAN+rVV10": 0.26, "optB88-vdW": 0.7, "rev-vdW-DF2": 0.72}, "agreement": "The slab's 3 methods with dispersion agree on the sign, and span 0.46 eV, or 177% of r²SCAN+rVV10's value."}, {"quantity": "barrier, from the bound precursor to the saddle", "eV": {"r²SCAN+rVV10": 0.75, "optB88-vdW": 1.29, "rev-vdW-DF2": 1.08}, "agreement": "The slab's 3 methods with dispersion span 0.54 eV, or 72% of r²SCAN+rVV10's value."}, {"quantity": "that top less the same reaction's on the clean face, each from its own reactants apart, in its own cell and at its own best site, which needn't be the same one", "eV": {"r²SCAN+rVV10": 4.17, "optB88-vdW": 3.59, "rev-vdW-DF2": 3.99}, "agreement": "The slab's 3 methods with dispersion agree on the sign, and span 0.58 eV, or 14% of r²SCAN+rVV10's value."}, {"quantity": "reaction energy with all the products on the surface, from the layer and the gas apart", "eV": {"r²SCAN+rVV10": -0.55, "optB88-vdW": -0.03, "rev-vdW-DF2": -0.01}, "agreement": "The slab's 3 methods with dispersion agree on the sign, and span 0.54 eV, or 98% of r²SCAN+rVV10's value."}], "states": [{"state": "the reaction's top", "energy_eV": 0.26, "lengths_Å": {"C168–H173": 1.51, "H173–Ru83": 1.66, "C168–Ru87": 2.19}, "height_of_its_Ru_above_the_undisturbed_layer's_highest_heavy_atom_Å": 0.8, "bonded_neighbours_Å": {"Ru83": "H173 1.66, C168 2.04, 9 Ru at 2.61 to 2.75", "Ru87": "H172 1.89, C168 2.19, 9 Ru at 2.58 to 2.76", "C168": "H172 1.18, C169 1.46, Ru83 2.04, Ru82 2.19, Ru87 2.19", "H173": "Ru83 1.66"}, "bader_charges_e": {"Ru83": 0.11, "Ru87": 0.07, "C168": -0.39, "H173": -0.03}, "work_function_eV": 3.93, "dipole_e_Å": 1.03}, {"state": "the products on the surface", "energy_eV": -0.55, "lengths_Å": {"C168–H173": 3.02, "H173–Ru83": 1.83, "C168–Ru87": 2.14}, "height_of_its_Ru_above_the_undisturbed_layer's_highest_heavy_atom_Å": 0.7, "bonded_neighbours_Å": {"Ru83": "H173 1.83, C168 2.02, 9 Ru at 2.62 to 2.76", "Ru87": "H172 1.84, C168 2.14, 9 Ru at 2.58 to 2.76", "C168": "H172 1.20, C169 1.46, Ru83 2.02, Ru87 2.14, Ru82 2.17", "H173": "Ru83 1.83, Ru79 1.91, Ru84 1.92"}, "bader_charges_e": {"Ru83": 0.22, "Ru87": 0.1, "C168": -0.46, "H173": -0.27}, "work_function_eV": 3.85, "dipole_e_Å": 1.1}], "positions_Å": {"the reaction's top": "Ru82 8.08 3.12 12.33; Ru83 5.33 3.09 12.38; Ru87 6.72 5.47 12.34; Ru167 6.88 3.20 16.77; C168 6.61 3.83 13.79; C169 7.56 3.14 14.66; C170 7.35 1.80 15.15; C171 8.48 3.90 15.47; H172 6.50 4.94 14.15; H173 5.29 3.13 14.03; H174 8.24 1.20 15.31; H175 6.49 1.26 14.76; H176 9.44 3.42 15.66; H177 8.53 4.95 15.26; C178 5.30 2.33 17.43; O179 4.41 1.77 17.91; C180 6.55 4.84 17.72; O181 6.41 5.78 18.37; C182 8.09 2.44 17.96; O183 8.85 2.00 18.71"}}, {"sort": "the precursor's entry between the inhibitors, where it reacted as DFT relaxed it", "equation": "Ru(tmm)(CO)₃ → its products* (Ru–C parted), between the inhibitors"}], "not_searched": ["No attack on the inhibitor was searched, since none of the usual sorts suits it and this precursor."], "rates": {"celsius": [150, 250, 350], "gas_pressure_Pa": 10, "log10_collisions_with_a_site_per_second": [4.2, 4.2, 4.1], "the_whole_molecule": {"vibrations": "estimated", "entropy_of_adsorption_J_per_mol_K_at_250_C_and_1_bar": -184, "desorption": {"log10_rate_constant_per_second": {"r²SCAN+rVV10": ["at once", "at once", "at once"], "rev-vdW-DF2": ["at once", "at once", "at once"], "optB88-vdW": [11.8, 12.9, "at once"]}}, "log10_share_of_sites_taken_if_it_did_not_react": {"r²SCAN+rVV10": [-8.8, -9.7, -10.3], "rev-vdW-DF2": [-10.3, -11.0, -11.4], "optB88-vdW": [-7.6, -8.8, -9.5], "spread": [2.7, 2.2, 1.9]}}, "reactions": [{"equation": "Ru(tmm)(CO)₃ → Ru(tmm)(CO)₂* + CO*"}, {"equation": "Ru(tmm)(CO)₃ → C₇H₅O₃Ru* + H*, by C–H scission", "note": "By r²SCAN+rVV10 at 150 °C its H could return within a second, so its rate holds only if that H is carried off.", "vibrations": "estimated", "over_its_transition_state_from_the_bound_molecule": {"log10_prefactor_per_second_at_250_C": 11.7, "arrhenius_activation_energy_eV_at_250_C": {"r²SCAN+rVV10": 0.52, "rev-vdW-DF2": 0.85, "optB88-vdW": 1.05}, "log10_rate_constant_per_second": {"r²SCAN+rVV10": [5.6, 6.7, 7.5], "rev-vdW-DF2": [1.7, 3.6, 4.9], "optB88-vdW": [-0.8, 1.6, 3.2], "spread": [6.4, 5.1, 4.3]}}, "log10_reverse_rate_constant_per_second": {"r²SCAN+rVV10": [3.4, 5.2, 6.4], "rev-vdW-DF2": [4.4, 6.0, 7.1], "optB88-vdW": [4.4, 6.0, 7.1], "spread": [1.0, 0.8, 0.7]}, "log10_chance_that_a_colliding_molecule_reacts_before_it_leaves": {"r²SCAN+rVV10": [-7.4, -7.2, -6.9], "rev-vdW-DF2": [-12.9, -11.6, -10.6], "optB88-vdW": [-12.6, -11.4, -10.4], "spread": [5.5, 4.4, 3.7]}, "log10_rate_per_site_per_second_if_it_were_the_only_reaction": {"r²SCAN+rVV10": [-3.2, -3.0, -2.8], "rev-vdW-DF2": [-8.7, -7.4, -6.5], "optB88-vdW": [-8.4, -7.2, -6.3], "spread": [5.5, 4.4, 3.7]}}, {"equation": "Ru(tmm)(CO)₃ → its products* (Ru–C parted), between the inhibitors"}]}}, "on_the_layer_with_one_molecule_missing": {"the_layer_alone": {"room_above_the_roomiest_site_Å": 3.5, "work_function_eV": 3.3, "dipole_e_Å": 1.62}, "binding": {"doubts": ["Some of these results are doubtful; see the notes after them."], "value": {"quantity": "adsorption energy of the whole precursor, which is negative where it binds", "eV": {"r²SCAN+rVV10": -3.17, "optB88-vdW": -2.49, "rev-vdW-DF2": -2.53}, "agreement": "The slab's 3 methods with dispersion agree on the sign, and span 0.68 eV, or 21% of r²SCAN+rVV10's value."}, "held_by": "bonding of its C to the face's Ru, bonding of its Ru to the face's Ru and bonding of its O to the face's Ru", "shortest_distances_Å": {"its C to the face's Ru": 1.92}, "height_of_its_Ru_above_the_undisturbed_layer's_highest_heavy_atom_Å": -1.4, "bader_charge_of_the_bound_molecule_e": -1.28, "notes_on_the_results": {"doubts": ["The search moved inhibitors by up to 2.6 Å across the face, and the energies include that. No barrier to those moves was calculated, so the layer may block more than this shows."]}}, "reactions": [{"sort": "scission of its Ru–CO bond", "equation": "Ru(tmm)(CO)₃ → Ru(tmm)(CO)₂* + CO*", "outcome": "DFT converged a saddle.", "doubts": ["Some of these results are doubtful; see the notes after them."], "values": [{"quantity": "energy of the saddle, from the layer and the gas apart", "eV": {"r²SCAN+rVV10": -2.91, "optB88-vdW": -2.27, "rev-vdW-DF2": -2.33}, "agreement": "The slab's 3 methods with dispersion agree on the sign, and span 0.64 eV, or 22% of r²SCAN+rVV10's value."}, {"quantity": "barrier, from the bound precursor to the saddle", "eV": {"r²SCAN+rVV10": 0.26, "optB88-vdW": 0.21, "rev-vdW-DF2": 0.21}, "agreement": "The slab's 3 methods with dispersion span 0.05 eV, or 19% of r²SCAN+rVV10's value."}, {"quantity": "that top less the same reaction's on the clean face, each from its own reactants apart, in its own cell and at its own best site, which needn't be the same one", "eV": {"r²SCAN+rVV10": 1.03, "optB88-vdW": 0.88, "rev-vdW-DF2": 1.01}, "agreement": "The slab's 3 methods with dispersion agree on the sign, and span 0.15 eV, or 15% of r²SCAN+rVV10's value."}, {"quantity": "reaction energy with all the products on the surface, from the layer and the gas apart", "eV": {"r²SCAN+rVV10": -3.23, "optB88-vdW": -2.55, "rev-vdW-DF2": -2.58}, "agreement": "The slab's 3 methods with dispersion agree on the sign, and span 0.68 eV, or 21% of r²SCAN+rVV10's value."}], "states": [{"state": "the reaction's top", "energy_eV": -2.91, "lengths_Å": {"Ru156–C171": 3.41, "Ru156–Ru95": 2.79, "C171–Ru95": 2.41}, "height_of_its_Ru_above_the_undisturbed_layer's_highest_heavy_atom_Å": -1.4, "bonded_neighbours_Å": {"Ru95": "C171 2.41, 10 Ru at 2.60 to 2.79", "Ru156": "C167 1.86, C169 2.02, C157 2.18, C158 2.20, C159 2.27, Ru86 2.59, Ru90 2.78, Ru95 2.79", "C171": "O172 1.18, Ru100 1.89, Ru95 2.41"}, "bader_charges_e": {"Ru95": 0.02, "Ru156": 0.6, "C171": 0.73}, "work_function_eV": 3.67, "dipole_e_Å": 1.27}, {"state": "the products on the surface", "energy_eV": -3.23, "lengths_Å": {"Ru156–C171": 3.95, "Ru156–Ru95": 2.7, "C171–Ru95": 3.32}, "height_of_its_Ru_above_the_undisturbed_layer's_highest_heavy_atom_Å": -1.5, "bonded_neighbours_Å": {"Ru95": "10 Ru at 2.57 to 2.75", "Ru156": "C167 1.87, C169 2.01, C157 2.19, C158 2.22, C159 2.27, Ru86 2.62, Ru95 2.70, Ru90 2.79", "C171": "O172 1.16, Ru100 1.85"}, "bader_charges_e": {"Ru95": -0.04, "Ru156": 0.57, "C171": 0.88}, "work_function_eV": 3.69, "dipole_e_Å": 1.24}], "positions_Å": {"the reaction's top": "Ru85 0.00 3.14 12.31; Ru86 -4.03 5.42 12.34; Ru87 -6.72 5.48 12.34; Ru89 1.32 5.49 12.29; Ru90 -1.32 5.43 12.41; Ru95 -2.67 7.78 12.36; Ru100 -4.02 10.09 12.34; Ru156 -2.91 6.11 14.57; C157 -1.83 4.76 15.89; C158 -0.88 5.52 15.16; C159 -0.95 6.92 15.37; C160 -0.07 4.91 14.07; H161 -1.90 3.70 15.67; H162 -2.03 5.02 16.93; H163 -0.35 7.59 14.75; H164 -1.16 7.29 16.36; H165 0.98 5.37 14.17; H166 0.06 3.82 14.31; C167 -3.78 6.88 16.03; O168 -4.37 7.31 16.93; C169 -4.82 5.56 14.15; O170 -5.97 5.48 14.55; C171 -3.32 9.44 13.97; O172 -3.11 9.34 15.13"}, "notes_on_the_results": {"doubts": ["Its saddle wasn't followed down to the reactants and the products.", "The search moved inhibitors by up to 2.6 Å across the face, and the energies include that. No barrier to those moves was calculated, so the layer may block more than this shows."]}}], "not_searched": ["No further reaction was searched, since in the learned potential the precursor reacts freely with the face itself."], "rates": {"celsius": [150, 250, 350], "gas_pressure_Pa": 10, "log10_collisions_with_a_site_per_second": [4.2, 4.2, 4.1], "the_whole_molecule": {"vibrations": "estimated", "entropy_of_adsorption_J_per_mol_K_at_250_C_and_1_bar": -221, "desorption": {"log10_prefactor_per_second_at_250_C": 19.5, "arrhenius_activation_energy_eV_at_250_C": {"r²SCAN+rVV10": 3.15, "rev-vdW-DF2": 2.51, "optB88-vdW": 2.47}, "log10_rate_constant_per_second": {"r²SCAN+rVV10": [-18.1, -10.9, -6.0], "rev-vdW-DF2": [-10.5, -4.7, -0.9], "optB88-vdW": [-9.9, -4.3, -0.5], "spread": [8.2, 6.6, 5.5]}}, "log10_share_of_sites_taken_if_it_did_not_react": {"r²SCAN+rVV10": [0.0, 0.0, 0.0], "rev-vdW-DF2": [0.0, 0.0, 0.0], "optB88-vdW": [0.0, 0.0, 0.0], "spread": [0.0, 0.0, 0.0]}}, "reactions": [{"equation": "Ru(tmm)(CO)₃ → Ru(tmm)(CO)₂* + CO*", "note": "By r²SCAN+rVV10 at 150 °C its product mostly falls back, so its rate rests on the assumed further step, and would be higher if that is quicker, as when its parts move apart on the metal or one of them desorbs.", "vibrations": "estimated", "over_its_transition_state_from_the_bound_molecule": {"log10_prefactor_per_second_at_250_C": 12.8, "arrhenius_activation_energy_eV_at_250_C": {"r²SCAN+rVV10": 0.24, "rev-vdW-DF2": 0.19, "optB88-vdW": 0.2}, "log10_rate_constant_per_second": {"r²SCAN+rVV10": [9.9, 10.4, 10.8], "rev-vdW-DF2": [10.6, 11.0, 11.3], "optB88-vdW": [10.5, 10.9, 11.2], "spread": [0.7, 0.6, 0.5]}}, "log10_reverse_rate_constant_per_second": {"r²SCAN+rVV10": [8.7, 9.4, 9.9], "rev-vdW-DF2": [9.5, 10.1, 10.4], "optB88-vdW": [9.2, 9.8, 10.2], "spread": [0.8, 0.7, 0.5]}, "log10_rate_of_first_reaching_its_product_per_site_per_second": {"r²SCAN+rVV10": [4.2, 4.2, 4.1], "rev-vdW-DF2": [4.2, 4.2, 4.1], "optB88-vdW": [4.2, 4.2, 4.1], "spread": [0.0, 0.0, 0.0]}, "log10_rate_per_site_per_second": {"r²SCAN+rVV10": [1.2, 1.1, 1.0], "rev-vdW-DF2": [1.0, 0.9, 0.8], "optB88-vdW": [1.3, 1.1, 1.0], "spread": [0.3, 0.2, 0.2]}}]}}, "run_times": ["annealing of the layer with the learned potential PET-MAD and D3(BJ), 2 runs (155 to 166 atoms): 280 to 645 s each on 16 vCPUs (AMD EPYC, Intel Xeon).", "search for the precursor's poses on the layer with the learned potential PET-MAD and D3(BJ), 2 runs (172 to 183 atoms): 1,009 to 1,297 s each on 16 vCPUs (AMD EPYC).", "search for the precursor's reaction in the layer with the learned potential PET-MAD and D3(BJ), 3 runs (172 to 183 atoms): 3,099 to 5,539 s each on 16 vCPUs (AMD EPYC, Intel Xeon).", "r²SCAN+rVV10 relaxation of a molecule in the DFT code, with the learned potential PET-MAD choosing the steps (17 atoms): 42 s on 8 vCPUs (AMD EPYC).", "r²SCAN+rVV10 single point of a molecule in the DFT code, with a search for lower electronic states (17 atoms): 45 s on 8 vCPUs (AMD EPYC).", "r²SCAN+rVV10 relaxation, with the learned potential PET-MAD choosing the steps, 17 runs (155 to 183 atoms): 135 to 1,781 s each on 16 vCPUs (AMD EPYC, Intel Xeon).", "anneals by molecular dynamics, and relaxations with a learned potential, and not DFT, 7 runs (172 to 183 atoms): 82 to 229 s each on one shared H100.", "r²SCAN+rVV10 single point, with a search for lower electronic states, 12 runs (155 to 183 atoms): 1,760 to 7,074 s each on 16 vCPUs (AMD EPYC, Intel Xeon).", "r²SCAN+rVV10 held relaxation, with the learned potential PET-MAD choosing the steps (183 atoms): 1,138 s on 16 vCPUs (Intel Xeon).", "r²SCAN+rVV10 search for a saddle in the DFT code, with the learned potential PET-MAD choosing the steps, 6 runs (172 to 183 atoms): 724 to 4,636 s each on 16 vCPUs (AMD EPYC, Intel Xeon).", "rev-vdW-DF2 single point, with a search for lower electronic states, 12 runs (155 to 183 atoms): 853 to 3,984 s each on 16 vCPUs (AMD EPYC, Intel Xeon).", "optB88-vdW single point, with a search for lower electronic states, 12 runs (155 to 183 atoms): 750 to 2,485 s each on 16 vCPUs (AMD EPYC, Intel Xeon).", "rev-vdW-DF2 single point of a molecule in the DFT code, with a search for lower electronic states (17 atoms): 36 s on 8 vCPUs (AMD EPYC).", "optB88-vdW single point of a molecule in the DFT code, with a search for lower electronic states (17 atoms): 38 s on 8 vCPUs (AMD EPYC)."]}